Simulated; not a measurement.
{"formula": "Ta2Nb3Ru3", "space_group": "R3m", "property": "plasma frequency and Fermi velocity", "method": {"name": "r²SCAN", "program": "The DFT code and BoltzTraP2 26.3.1", "known_error": "In our tests on 28 metals, its plasma frequencies missed the measured ones by 13% in the median and were mostly too high, most of all in the magnets Fe and FeSn, at 1.7 and 2.6 times the measured."}, "notes": ["BoltzTraP2 interpolated the bands from 512 irreducible k-points. The sums over the Fermi surface are at 300 K, without spin–orbit coupling. The plasma frequency is Drude's, unscreened. All electrons are taken to have one mean free path λ, which isn't calculated. Correlations that make electrons heavier are left out."], "values": {"plasma_frequency_eV": 4.16, "rms_fermi_velocity_1e5_m_per_s": 5.45, "resistivity_times_mean_free_path_1e-16_ohm_m2": 16.7, "lowest_plasma_frequency_eV": 3.64, "highest_plasma_frequency_eV": 4.39, "resistivity_times_mean_free_path_along_best_axis_1e-16_ohm_m2": 14.6, "resistivity_times_mean_free_path_along_worst_axis_1e-16_ohm_m2": 23.3}, "structure": {"cell": {"a": 4.497, "c": 22.122}, "sites": [["Ta", "3a", 0, 0, 0], ["Ta", "3a", 0, 0, 0.4998], ["Nb", "3a", 0, 0, 0.1248], ["Nb", "3a", 0, 0, 0.2488], ["Nb", "3a", 0, 0, 0.7507], ["Ru", "3a", 0, 0, 0.3715], ["Ru", "3a", 0, 0, 0.625], ["Ru", "3a", 0, 0, 0.878]], "relaxed_in": "r²SCAN", "starting_structure": "a calculated one from the Alexandria database"}, "ground_state": {"method": "r²SCAN", "program": "dft", "energy_above_hull_meV_per_atom": 7, "magnetic_order": "none"}, "notes_on_the_results": {"notes": ["The plasma frequency is 4.39 eV in the ab plane and 3.64 along c, with a root mean square of 4.16. On their own k-mesh, these sums have 0.36 states per eV and atom at the Fermi level.", "The resistivity times λ is 14.6 × 10⁻¹⁶ Ω m² in the ab plane and 23.3 along c, with a harmonic mean of 16.7."]}, "run_times": {"this_property": ["r²SCAN single point with band energies, 2 runs (8 atoms, 392 k-points): 21 s (bands at 88 k-points) and 30 s (bands at 169 k-points) on 4 vCPUs (AMD EPYC).", "r²SCAN single point with band energies, 3 runs (8 atoms, 392 k-points): from 15 s (bands at 320 k-points) to 22 s (bands at 512 k-points) on 16 vCPUs (AMD EPYC), summing to 57 s.", "BoltzTraP2, band interpolation and Boltzmann transport, 3 runs (8 atoms, 5 bands): from 6 s (88 irreducible k-points) to 7 s (169 irreducible k-points) on 4 vCPUs (AMD EPYC), summing to 19 s.", "Together these used 20 vCPU-minutes."]}}